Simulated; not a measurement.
{"formula": "LaTa3O9", "space_group": "P2_1/m", "property": "orbital make-up of the electronic states", "method": {"name": "r²SCAN, with Löwdin's projections of the states", "program": "our DFT code", "known_error": "In our tests on 61 crystals, our DFT code and VASP agreed within 0.05 eV on a centre and 1 point on a share nine times in ten, but another choice of orbitals often changes a share by 10 to 60% of itself, and typically moves a centre by 0.1 eV, or by 0.3 for an early metal's d and 0.7 for a metal's p."}, "notes": ["Our DFT code projects the states on free atoms' orbitals, made orthogonal by Löwdin's method, and our own script averages over energy, so counts and shares are approximate.", "A shell's centre is the mean energy of the middle 80% of its filled states, over all its element's atoms, and its marks are the means around their 10% and 90% points. Its count includes its share of the bonds, so a formally empty shell has one too.", "What a shell has below the lowest energy that is counted, as in the 2s bands of N, O and F, is left out, so its count can be short.", "Energies are from the valence-band top, and states are counted down to −12 eV. A shell may have gaps between its marks, so its centre is a mean and needn't be a level. Weight in a distant band can pull a mark far out, and the centre too.", "The shares of the highest filled and the lowest empty state are means over any states that are degenerate with them. Those within 0.3 eV can differ, since a flatter band nearby can outweigh that state.", "The rest of the states lies in shells that aren't named, such as most elements' outer s, or in no orbital, as between the atoms. Most metals' empty p shells aren't projected on, so their neighbours' counts and shares take in part of that weight.", "The d shell of La is wide enough to take in part of the neighbours' states, so its weight in the filled states can be too high.", "The f shell of La is empty in the free atom, so its count is mixed in from other states, and its weight in the filled states depends much on the projection.", "These states are calculated without spin–orbit coupling, which would split Ta 5d.", "The remaining notes are on the crystal's structure and ground state.", "In a wide-gap oxide of Ti, V, Nb, Ta, Mo or W, the gap in r²SCAN is typically 0 to 15% below the measured edge of absorption, by our tests."], "values": {"filled_shells": {"La 5d": {"electrons_per_atom": 1.0, "centre_eV": -2.76, "lower_mark_eV": -4.6, "upper_mark_eV": -0.9}, "La 4f": {"electrons_per_atom": 0.2, "centre_eV": -1.74, "lower_mark_eV": -3.8, "upper_mark_eV": -0.5}, "Ta 5d": {"electrons_per_atom": 2.3, "centre_eV": -3.49, "lower_mark_eV": -4.9, "upper_mark_eV": -1.5}, "O 2p": {"electrons_per_atom": 4.9, "centre_eV": -2.13, "lower_mark_eV": -4.5, "upper_mark_eV": -0.4}}, "shares_within_0.3_eV_of_the_valence_band_top_percent": {"O 2p": 95, "Ta 5d": 2, "La 5d": 1, "the rest": 2}, "shares_within_0.3_eV_of_the_conduction_band_bottom_percent": {"Ta 5d": 90, "O 2p": 5, "La 4f": 2, "La 5d": 1, "the rest": 1}, "shares_of_the_highest_filled_state_percent": {"O 2p": 97, "Ta 5d": 2, "the rest": 1}, "shares_of_the_lowest_empty_state_percent": {"Ta 5d": 91, "O 2p": 3, "La 4f": 2, "La 5d": 2, "the rest": 1}}, "structure": {"cell": {"a": 5.489, "b": 7.6, "c": 8.212, "beta": 92.32}, "sites": [["La", "2e", 0.0332, 0.25, 0.4348], ["Ta", "2a", 0, 0, 0], ["Ta", "4f", 0.4751, 0.0068, 0.6999], ["O", "2e", 0.0785, 0.25, 0.9875], ["O", "2e", 0.3637, 0.25, 0.6641], ["O", "2e", 0.449, 0.25, 0.3121], ["O", "4f", 0.1595, 0.5504, 0.7888], ["O", "4f", 0.27, 0.535, 0.4682], ["O", "4f", 0.3126, 0.5449, 0.1237]], "relaxed_in": "r²SCAN", "starting_structure": "a calculated one from the Alexandria database"}, "ground_state": {"method": "r²SCAN", "program": "our DFT code", "energy_above_hull_meV_per_atom": 0, "magnetic_order": "none"}, "run_times": {"this_property": ["Our DFT code, r²SCAN single point with density of states (26 atoms, 60 k-points, 560-point k-mesh for the density of states): 53 s on 16 vCPUs (AMD EPYC)."]}}